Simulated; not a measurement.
{"formula": "La3ScO6", "space_group": "Cmc2_1", "property": "electric field gradients and quadrupole couplings", "method": {"name": "r²SCAN", "program": "dft", "known_error": "In our tests on 74 crystals, 83 quadrupole couplings of various elements lay typically 10% from the measured ones, and within 25% four times in five, though small ones can be far off."}, "notes": ["The gradients are for atoms at rest. Vzz is the tensor's principal value of largest size. A coupling is the size of eQVzz/h, for the isotope's tabulated quadrupole moment Q (Stone, IAEA, INDC(NDS)-0833, 2021). A site's number counts its element's sites in the structure's order.", "The remaining notes are on the crystal's structure and ground state.", "The gap in r²SCAN is typically 20 to 30% too narrow, by our tests."], "caution": "Some of these results are doubtful; see the notes after them.", "values": {"sites": {"La1": {"Vzz_1e21_V_per_m2": 5.11, "asymmetry": 0.34, "isotope": "139La", "quadrupole_coupling_size_MHz": 25.5, "highest_NQR_line_MHz": 5.39}, "La2": {"Vzz_1e21_V_per_m2": -13.2, "asymmetry": 0.94, "isotope": "139La", "quadrupole_coupling_size_MHz": 65.8, "highest_NQR_line_MHz": 12.8}, "Sc": {"Vzz_1e21_V_per_m2": -5.84, "asymmetry": 0.22, "Vzz_axis": "towards a neighbouring O", "isotope": "45Sc", "quadrupole_coupling_size_MHz": 31.1, "highest_NQR_line_MHz": 6.62}, "O1": {"Vzz_1e21_V_per_m2": -0.25, "asymmetry": 0.12, "isotope": "17O", "quadrupole_coupling_size_MHz": 0.157, "highest_NQR_line_MHz": 0.047}, "O2": {"Vzz_1e21_V_per_m2": -1.93, "asymmetry": 0.47, "isotope": "17O", "quadrupole_coupling_size_MHz": 1.19, "highest_NQR_line_MHz": 0.344}, "O3": {"Vzz_1e21_V_per_m2": -1.2, "asymmetry": 0.33, "isotope": "17O", "quadrupole_coupling_size_MHz": 0.746, "highest_NQR_line_MHz": 0.219}, "O4": {"Vzz_1e21_V_per_m2": -0.91, "asymmetry": 0.71, "isotope": "17O", "quadrupole_coupling_size_MHz": 0.564, "highest_NQR_line_MHz": 0.156}}}, "structure": {"cell": {"a": 9.439, "b": 11.848, "c": 5.83}, "sites": [["La", "4a", 0, 0.1046, 0], ["La", "8b", 0.1948, 0.393, 0.0387], ["Sc", "4a", 0, 0.3117, 0.5695], ["O", "4a", 0, 0.284, 0.2276], ["O", "4a", 0, 0.4599, 0.7304], ["O", "8b", 0.1539, 0.239, 0.7431], ["O", "8b", 0.1598, 0.0124, 0.2714]], "relaxed_in": "r²SCAN", "starting_structure": "a calculated one from the Alexandria database"}, "ground_state": {"method": "r²SCAN", "program": "dft", "energy_above_hull_meV_per_atom": 62, "magnetic_order": "none"}, "notes_on_the_results": {"notes": ["Where the asymmetry is near 1, Vzz's sign and axis say little.", "The remaining notes are on the crystal's structure and ground state.", "Another structure of this formula, one from the Materials Project in space group R-3, lies 18 meV per atom below the crystal."]}, "run_times": {"this_property": ["r²SCAN single point with electric field gradients (20 atoms, 120 k-points): 30 s on 4 vCPUs (AMD EPYC)."]}}